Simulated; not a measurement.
{"property": "core-level binding energies and their shifts (XPS)", "surface": "α-cristobalite SiO₂(101) with 4.9 single silanols per nm²", "species": "What this step leaves on the surface.", "step": "Co-reactant's ligand exchange, on α-cristobalite SiO₂(101) with 4.9 single silanols per nm²: first HfI₄ binds at O–H and loses I as HI; and in this step NH₃ replaces the grafted group's I with NH₂, releasing HI", "equation": "O–HfI₃* + NH₃ → O–HfI₂(NH₂)* + HI", "notation": "A star marks what is bound to the surface. The atoms before a grafted atom count the surface's hydrogens that its ligands have taken, and it may be bonded to more.", "molecules": ["HfI₄, hafnium tetraiodide", "NH₃, ammonia", "HI, hydrogen iodide"], "structure_from": "r²SCAN+rVV10 in our DFT code relaxed it, after a search with a learned potential. In that functional the step's energy is +0.65 eV, where a negative one is downhill. That doesn't show that the step occurs, and the product may have lower forms.", "series": ["Core levels after a step on α-cristobalite SiO₂(101) with 4.9 single silanols per nm²: first MI₄ binds at O–H and loses I as HI; and in this step NH₃ replaces the grafted group's I with NH₂, releasing HI, changing the central atom M", "Core levels after a step on α-cristobalite SiO₂(101) with 4.9 single silanols per nm²: first HfL₄ binds at O–H and loses L as HL; and in this step NH₃ replaces the grafted group's L with NH₂, releasing HL, changing the ligand L", "Core levels after a step on α-cristobalite SiO₂(101) with 4.9 single silanols per nm²: first HfI₄ binds at O–H and loses I as HI; and in this step HY replaces the grafted group's I with Y, releasing HI, changing the molecule HY"], "slab": "The slab was cut from the bulk crystal, with two sheets of tetrahedra. Its lowest layers are held at the bulk's places, and their cut bonds are capped with H. Its top was annealed with the learned potential PET-MAD-S 1.6, and r²SCAN+rVV10 then chose among several forms. Here its cell has 64 O, 32 Si, 17 H, Hf, 2 I and N in all, on 1.63 nm², which makes 0.61 of the added species per nm².", "definition": "A binding energy is the energy that takes one electron out of that atom's core shell, with the other electrons relaxed and the nuclei held, as in the main line of an X-ray photoelectron spectrum (XPS). It counts from the clean face's vacuum level, with the substrate's own lines held where they are on the clean face, as spectra are aligned in practice. A measured spectrum counts from the sample's Fermi level, and so lies several eV lower, so it's the distances between the lines here, the substrate's included, that compare with one. A shift is this line less the other, so that a positive one is a higher binding energy. Its initial-state part is the change in the depth of the shell's Kohn–Sham level without a hole, and its final-state part is the rest, which is negative where the hole is better screened. Satellites, multiplets and vibrations are left out.", "method": "Plane-wave PAW DFT in VASP 6.6.1, in r²SCAN, HSE06 and PBEsol, all on that one structure, with a cutoff of 450 eV, real-space projectors, Gaussian smearing of 0.05 eV, the Γ point, and the Coulomb kernel cut off across the vacuum. The PAW files are O, Si_GW, H, Hf_sv_GW, I and N_GW. Each energy is the difference of two self-consistent total energies, with and without the hole (ΔSCF). The hole is spherical and has no spin, and the rest of the core is frozen. The runs have no spin. The electron leaves the slab. Our own classical correction turns the thin slab, with a hole in every cell, into a thick solid with one hole. It treats the hole as a charge in a layered dielectric (after Komsa and Pasquarello, Phys. Rev. Lett. 110, 095505, 2013), whose permittivity is the slab's own answer to a field in r²SCAN. With a hole the bands' fillings are held, with few or no empty bands, so VASP's warnings of too few bands and of their order are expected. The energy is minimised until a step gains under 3 meV, or for at most 16 steps (twice, if those still gain over 30), in PBEsol from the ground state's orbitals, and then in each other functional from the last one's. That aims at the state which grows out of the ground state, though where the hole pulls an empty level down, electrons can drift into it. Charges are Bader's, from critic2, and count the hole's own. They're only a rough guide to a shift, since a hole makes its atom's basin swell, and the border between two atoms of one element moves easily. So a species' gain of Bader electrons overstates what the hole draws from the slab, most of all where its atom is bonded to the surface. A bond here is a distance within about 0.4 Å of the sum of two covalent radii.", "scale": "The calculation gives only differences, so each functional is made to match one measured line of each element, which no shift depends on: Hf 4f7/2 at 14.2 eV from the Fermi level in hafnium (as given by the X-Ray Data Booklet), with HSE06 made to match r²SCAN on HfCl4 gas instead; I 3d5/2 at 627.56 eV in HI gas (as given by Beach, 1985); N 1s at 405.52 eV in NH3 gas (as given by Jana and Herbert, 2023); O 1s at 539.9 eV in H2O gas (as given by Ozaki et al., 2016); Si 2p3/2 at 107.1 eV in SiH4 gas (our estimate from the 107.3 eV that Ozaki et al., 2016 give for Si 2p, which we take for the doublet's centre). ", "known_errors": "Our lab check was on OH, water and small molecules on oxides, half of them on TiO₂. r²SCAN missed 14 measured shifts between two lines of one element in one sample by 0.30 eV on average, or 11% of their mean size (HSE06 by 0.31 eV and PBEsol by 0.29 eV), and by 1.1 at most, and had the right sign in 14 of the 14 of 0.2 eV or more. It missed 4 distances between lines of unlike elements by 0.34 eV on average, or 0.16% (HSE06 by 0.26 eV and PBEsol by 0.53 eV), and by 0.5 at most. That met our own marks. It had no case like this one, with such a species on this sort of substrate, so these values' errors may be larger. A transition metal's own line in a compound is less sure: r²SCAN missed 6 measured shifts of Ti, Cr, Fe and Co between gases by 0.45 eV on average, or 18% (HSE06 by 0.30 eV). The scale of Hf is set in a metallic crystal, and carries over to other materials less well. On such scales r²SCAN's binding energies of gases were off from measurements by -0.1 to +0.1 eV for Sn, -1.2 to -0.3 eV for Ti, -1.1 to -0.3 eV for Cr, +0.3 to +0.4 eV for Fe and +0.2 to +0.9 eV for Co (at most 0.3%), and no other element was tested. A distance between such a line and another element's has that error too, and shifts between like compounds should be surer. On the molecules by which we chose the PAW files, r²SCAN's shifts differed on average from those of all-electron PySCF, whose whole core relaxes, by 0.04 eV for Hf (2%; 3 molecules; 0.25 eV in the final-state part alone), 0.05 eV for I (1%; 3 molecules; 0.32 eV in the final-state part alone), 0.04 eV for N (1%; 8 molecules; 0.02 eV in the final-state part alone), 0.03 eV for O (2%; 8 molecules; 0.05 eV in the final-state part alone) and 0.18 eV for Si (7%; 6 molecules; 0.11 eV in the final-state part alone). In tests on a few insulators and semiconductors, a line moved by 0.03 eV on average and 0.16 at most with the holes twice as far apart, at the same coverage (21 holes, in PBEsol); by 0.03 eV on average and 0.10 at most with a thicker slab (9 holes, in PBEsol); by 0.01 eV on average and 0.08 at most with a finer k-mesh (15 holes, in PBEsol); by 0.03 eV on average and 0.13 at most with a cutoff of 600 eV and exact projectors (9 holes, in r²SCAN). Between our thin slabs of one compound, the distance of the substrate's own lines from each other varies by up to about 0.4 eV (0.7 in SrTiO₃). No shift of a surface species from a free molecule was checked against measurements, and such a one also has the error of the face's vacuum level. The lines are for this coverage, and include the field of the species in the other cells. In three PBEsol tests outside metals, a quarter of the coverage moved a line by 0.14 to 0.37 eV, or 14 to 27% of the species' change to the vacuum level. A line also depends on its structure: bonds 0.02 Å shorter moved one molecule's Hf 4f by 0.22 eV.", "substrate": {"about": "Its own lines are of a hole on one atom near the clean slab's middle, which is only 4 Å under its outermost atoms, moved by their initial-state shifts to the mean of that element's atoms there.", "binding_energy_eV": {"Si 2p3/2": {"r²SCAN": 108.64, "HSE06": 108.69, "PBEsol": 108.4}, "O 1s": {"r²SCAN": 537.97, "HSE06": 537.95, "PBEsol": 537.94}}, "electronic_permittivity_in_the_slab's_middle_in_r²SCAN": 2.2, "change_of_the_vacuum_level_from_the_clean_face's_in_r²SCAN_eV": 0.17}, "lines": [{"line": "Hf 4f7/2", "atom": "Hf1", "which_is": "Hf in H2HfI2N, bonded to N and 2 I, and to 2 O of the surface", "atoms_like_it_with_itself": 1, "bond_lengths_ang": {"N": [2.04], "I": [2.72, 2.78], "surface O": [1.92, 2.38]}, "height_over_the_clean_face's_outermost_heavy_atom_ang": 1.3, "binding_energy_eV": {"r²SCAN": 22.71, "HSE06": 22.74, "PBEsol": 22.35}, "shifts": [{"from": "free HfI4's Hf bonded to 4 I", "eV": {"r²SCAN": -0.58, "HSE06": -0.59, "PBEsol": -0.61}, "initial-state_part_in_r²SCAN_eV": -0.55, "final-state_part_in_r²SCAN_eV": -0.03}], "in_r²SCAN": {"bader_charge_without_and_with_the_hole_e": [2.35, 2.29], "species'_gain_of_bader_electrons_with_the_hole": 0.27, "correction_for_the_hole's_images_already_included_eV": 2.24}}, {"line": "I 3d5/2", "atom": "I2", "which_is": "I in H2HfI2N, bonded to Hf", "atoms_like_it_with_itself": 2, "bond_lengths_ang": {"Hf": [2.72]}, "height_over_the_clean_face's_outermost_heavy_atom_ang": 3.0, "binding_energy_eV": {"r²SCAN": 625.29, "HSE06": 625.33, "PBEsol": 625.35}, "shifts": [{"from": "free HfI4's I bonded to Hf", "eV": {"r²SCAN": -1.01, "HSE06": -1.01, "PBEsol": -0.97}, "initial-state_part_in_r²SCAN_eV": -0.67, "final-state_part_in_r²SCAN_eV": -0.34}], "in_r²SCAN": {"bader_charge_without_and_with_the_hole_e": [-0.54, 0.16], "species'_gain_of_bader_electrons_with_the_hole": 0.13, "range_of_the_like_atoms'_initial-state_shifts_from_this_one_eV": [0.0, 0.25], "correction_for_the_hole's_images_already_included_eV": 2.3}}, {"line": "N 1s", "atom": "N3", "which_is": "N in H2HfI2N, bonded to 2 H and Hf", "atoms_like_it_with_itself": 1, "bond_lengths_ang": {"H": [1.01, 1.01], "Hf": [2.04]}, "hydrogen_bonds": ["accepted from O, 1.82 Å from the H"], "height_over_the_clean_face's_outermost_heavy_atom_ang": 1.4, "binding_energy_eV": {"r²SCAN": 403.84, "HSE06": 403.89, "PBEsol": 403.88}, "shifts": [{"from": "free NH3's N bonded to 3 H", "eV": {"r²SCAN": -1.68, "HSE06": -1.63, "PBEsol": -1.64}, "initial-state_part_in_r²SCAN_eV": 0.71, "final-state_part_in_r²SCAN_eV": -2.39}], "in_r²SCAN": {"bader_charge_without_and_with_the_hole_e": [-1.42, -1.28], "species'_gain_of_bader_electrons_with_the_hole": 0.15, "correction_for_the_hole's_images_already_included_eV": 2.22}}, {"line": "O 1s", "atom": "O4", "which_is": "surface O bonded to H and Si, and to Hf of the species", "atoms_like_it_with_itself": 1, "bond_lengths_ang": {"H": [0.97], "Si": [1.67], "species Hf": [2.38]}, "height_over_the_clean_face's_outermost_heavy_atom_ang": 0.0, "binding_energy_eV": {"r²SCAN": 539.41, "HSE06": 539.42, "PBEsol": 539.3}, "shifts": [{"from": "the substrate's own line", "eV": {"r²SCAN": 1.44, "HSE06": 1.47, "PBEsol": 1.36}, "initial-state_part_in_r²SCAN_eV": 1.42, "final-state_part_in_r²SCAN_eV": 0.02}], "in_r²SCAN": {"bader_charge_without_and_with_the_hole_e": [-1.47, -0.9], "correction_for_the_hole's_images_already_included_eV": 2.12}}, {"line": "O 1s", "atom": "O5", "which_is": "surface O bonded to Si, and to Hf of the species", "atoms_like_it_with_itself": 1, "bond_lengths_ang": {"Si": [1.62], "species Hf": [1.92]}, "height_over_the_clean_face's_outermost_heavy_atom_ang": -0.3, "binding_energy_eV": {"r²SCAN": 537.09, "HSE06": 537.07, "PBEsol": 537.11}, "shifts": [{"from": "the substrate's own line", "eV": {"r²SCAN": -0.89, "HSE06": -0.88, "PBEsol": -0.83}, "initial-state_part_in_r²SCAN_eV": -0.11, "final-state_part_in_r²SCAN_eV": -0.78}], "in_r²SCAN": {"bader_charge_without_and_with_the_hole_e": [-1.44, -0.83], "correction_for_the_hole's_images_already_included_eV": 2.12}}], "agreement_of_the_functionals": {"shifts_whose_sign_they_agree_on": 5, "shifts_whose_sign_they_disagree_on": 0, "their_mean_span": "0.06 eV, or 5% of the shifts' mean size"}, "clean_face's_top_atoms'_binding_energies_in_r²SCAN_eV": ["O bonded to H and Si, 0.3 Å deep: 538.52", "O bonded to 2 Si, 1.3 Å deep: 538.13", "O bonded to 2 Si, 1.9 Å deep: 538.04", "O bonded to 2 Si, 2.9 Å deep: 537.98"], "structure": {"about": "In Å, with z along the outward normal. The atoms with lines are numbered, and the rest of the species and the slab's nearest atoms follow.", "cell_ang": [[12.857, 0.0, 0.0], [-2.052, 12.692, 0.0], [0.0, 0.0, 22.0]], "atoms": ["Hf1 0.00 0.00 0.00", "I2 -2.12 0.26 1.68", "N3 0.49 1.98 0.13", "O4 2.03 -0.04 -1.24", "O5 -0.94 -0.45 -1.62", "I 1.33 -2.02 1.36", "H 0.31 2.50 0.98", "H 1.28 2.41 -0.34", "H 2.57 -0.78 -0.93", "Si -1.33 -1.04 -3.07", "Si 2.42 0.63 -2.72", "H -0.93 2.73 -0.72", "O 1.10 1.48 -3.05", "O -0.52 -2.43 -3.25", "O -0.85 0.05 -4.18", "O 2.65 -0.55 -3.78", "O 3.70 1.60 -2.59", "O -2.89 -1.38 -3.28", "O -1.67 3.17 -1.21", "H 2.01 -3.64 -0.89", "Si -0.09 1.48 -4.16", "O 2.49 -3.40 -1.69", "O -0.03 4.79 -2.59"]}, "run_times": ["the ground state of a slab in VASP, in PBEsol and then r²SCAN and then HSE06, with its answer to a field (117 atoms): 1,320 s on 16 vCPUs (AMD EPYC).", "a core hole of a slab in VASP, in PBEsol and then r²SCAN and then HSE06, 5 runs (117 atoms): 801 to 1,657 s each on 16 vCPUs (AMD EPYC, Intel Xeon)."]}